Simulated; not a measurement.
{"fragment": "Co(Me-amd)2", "formula": "CoC8H18N4", "abbreviations": {"Me-amd": "N,N'-dimethylacetamidinate, C4H9N2"}, "face": "Co(0001)", "about": "Part of a network of reactions for the thermal atomic layer deposition of Co on itself. The slab was cut from the crystal at rev-vdW-DF2's lattice (a = 2.478, c = 4.003 Å), and is 6.0 Å thick, with its lowest 50% of atoms held. It's a magnet in rev-vdW-DF2, with up to 1.7 μB on an atom, and the learned potentials that proposed its structures take no spin. In rev-vdW-DF2's tests of this slab with Cl, CO and an adatom, a finer k-mesh than the energies' moved an energy of adsorption by up to 0.02 eV (1.2%), a wider cell (where the site was the same) by 0.01 eV (0.7%), and more held layers by 0.02 eV (0.9%), where the percentages are of those energies' mean size. r²SCAN+rVV10 makes the clean slab a stronger magnet than rev-vdW-DF2 does (1.80 μB an atom against 1.67), and can stand apart on it: counted from CH₄ and H₂, it puts a C atom 0.67 eV higher, against at most 0.13 on the pure metals without spin.", "method": "Plane-wave PAW DFT. rev-vdW-DF2 made the structures and vibrations, from starts that learned potentials proposed, and r²SCAN+rVV10, optB88-vdW and RPBE are single points on those structures. optB88-vdW is close kin to rev-vdW-DF2, so their agreement shows little, and RPBE has no dispersion, so it binds large fragments too weakly. A star marks what is adsorbed. Each fragment is alone in its cell on a clean face, where a film that grows is crowded and rough. Energies are electronic, with no zero-point energy unless they say so. The slab is Co100, with its lowest 50 atoms held, in a cell of 1.33 nm² by 25 Å, with a dipole correction. Its k-mesh is 2×2 shifted for structures and 2×2 shifted for energies, which are extrapolated from a Gaussian smearing of 0.2 eV. Each energy had a search for lower electronic states. rev-vdW-DF2's also tested for a magnet, and the other methods have spin only where it found one. Free molecules and solids were relaxed in rev-vdW-DF2 too, in cells and meshes of their own, and each method has one cutoff for them and the slab. Atoms count as bonded within 1.22 times the sum of their covalent radii plus 0.1 Å, and hollows of different stacking aren't told apart. Wavenumbers are with the slab held still, so by the reduced mass the stretch of a bond to one of its atoms is too low, by up to about half where that atom is much the lighter.", "search": "The learned potential PET-MAD relaxed 112 starts, which were made by bringing the free molecule down onto the face, and as that could put its centre on the slab, 72 more that were docked. It then tried 96 changes to the lowest. Another learned potential relaxed 144 more starts. DFT relaxed 4 of the proposed structures.", "known_errors": ["Against 9 binding energies of H, O and small molecules on Ru, Rh and Ir, derived from measurements, the mean absolute error was 0.33 eV (29% of the mean size) in rev-vdW-DF2, 0.49 (43%) in r²SCAN+rVV10, 0.33 (29%) in optB88-vdW and 0.29 (25%) in RPBE. In rev-vdW-DF2, all of them were too strong. RPBE's error is mostly that of NH₃ and two alkanes, which it binds too weakly or not at all. In rev-vdW-DF2, 7 differences between them of over 0.2 eV (0.61 on average) were 25% off, and 100% had the right sign. So rev-vdW-DF2 missed our pass mark (0.2 eV and 25%, with differences under 50% off and 85% right in sign). Trends between faces are barely tested. No measured case had a halogen, a precursor or a large ligand, or was on Mo or a compound.", "In all 26 whole reactions that were checked against tabulated enthalpies (of metal halides, carbonyls and RuO₄), all four methods put the way from the gaseous precursor to the film too far uphill, by a mean 1.6 to 1.9 eV a molecule (47% to 57% of the mean size). Their spread doesn't show this error, and how it's shared among the steps is unknown.", "A random 75 early fragments were searched again, about three times as hard and from another seed. In rev-vdW-DF2 that found a state over 0.1 eV lower (3% of a mean formation energy) in 6 of them, by at most 0.8 eV. The larger ones among them had had about 50 to 65 starts on PET-MAD, where later ones have 112."], "first_starts_that_became_something_else_on_PET-MAD": {"Co(CH3NC(CH2)NCH3)(Me-amd)* + H*": 1}, "adsorption_energy_eV": {"reaction": "Co(Me-amd)2(g) → Co(Me-amd)2*", "unpaired_electrons_in_the_gas": 1, "rev-vdW-DF2": -3.46, "r²SCAN+rVV10": -3.56, "optB88-vdW": -3.42, "RPBE": 0.11, "range": "3.67 eV, 139% of their mean size (0.14 eV without RPBE)", "signs": "differ, but only by RPBE's"}, "formation_energy_eV": {"reaction": "Co(solid) + 8 CH4(g) + 4 NH3(g) → Co(Me-amd)2* + 13 H2(g)", "rev-vdW-DF2": 7.18, "r²SCAN+rVV10": 8.28, "optB88-vdW": 6.95, "RPBE": 12.36, "range": "5.41 eV, 62% of their mean size (1.33 eV without RPBE)", "signs": "agree"}, "desorption": {"about": "Whole, by detailed balance with an ideal gas, assuming that every collision sticks with no barrier, on 15 sites a nm². It may react sooner. The adsorbate's atoms vibrate harmonically on a rigid slab, with imaginary modes and those under 50 cm⁻¹ raised to that, which understates the entropy of what is loosely bound.", "°C": [200, 300, 400], "rev-vdW-DF2_zero_point_change_on_adsorbing_eV": 0.06, "free_energy_of_adsorption_at_10_Pa_eV": {"rev-vdW-DF2": [-1.44, -1.02, -0.6], "r²SCAN+rVV10": [-1.54, -1.11, -0.7], "optB88-vdW": [-1.4, -0.98, -0.56]}, "log10_rate_constant_per_s": {"rev-vdW-DF2": [-11.6, -5.3, -0.8], "r²SCAN+rVV10": [-12.6, -6.1, -1.6], "optB88-vdW": [-11.2, -4.9, -0.5], "range": [1.4, 1.2, 1.1]}, "unbound_at_this_structure_or_too_weakly_bound_for_a_rate_in": ["RPBE"]}, "in_rev-vdW-DF2": {"bonded": "Co to 3 Co; N to 1 Co (×4); C to 1 Co (×2)", "bonds_to_the_slab_Å": {"Co1–Co(s)": [2.31, 2.63, 2.63], "N6–Co(s)": [1.97], "C7–Co(s)": [2.1], "N12–Co(s)": [2.01], "N21–Co(s)": [1.96], "C22–Co(s)": [2.09], "N27–Co(s)": [2.01]}, "own_bonds_Å": {"Co1–N6": 1.93, "C2–N6": 1.47, "N6–C7": 1.43, "C7–C8": 1.5, "Co1–N12": 1.96, "C7–N12": 1.39, "N12–C13": 1.46, "Co1–N21": 1.93, "C17–N21": 1.47, "N21–C22": 1.44, "C22–C23": 1.5, "Co1–N27": 1.95, "C22–N27": 1.4, "N27–C28": 1.46}, "bader_charge_e": -0.65, "bader_charges_e": {"Co1": 0.73, "C2": 0.32, "N6": -1.01, "C7": 0.59, "C8": 0.02, "N12": -1.06, "C13": 0.33, "C17": 0.32, "N21": -1.01, "C22": 0.58, "C23": 0.02, "N27": -1.06, "C28": 0.33}, "work_function_eV": {"clean": 5.22, "with_it": 3.52}, "d_band_centre_of_the_bonded_atoms_when_clean_eV": -1.39, "moment_of_the_cell_μB": {"clean": 165.6, "with_it": 164.33}, "largest_move_of_a_slab_atom_Å": 0.29, "wavenumbers_cm-1": "64 85 91 119 146 151 162 164 180 189 202 208 213 228 233 236 250 258 270 271 284 307 329 333 344 358 385 407 448 514 517 526 537 548 563 728 730 869 870 995 997 1016 1017 1075 1078 1079 1086 1090 1093 1116 1119 1121 1125 1211 1217 1305 1307 1348 1350 1380 1387 1388 1391 1405 1406 1409 1414 1416 1419 1426 1426 1430 1434 1435 1447 2882 2882 2883 2885 2892 2894 2940 2941 2959 2962 2981 2985 2989 2990 3020 3025 3025 3033", "poses_and_their_eV_above_it_on_the_structures_mesh": [["Co to 3 Co; N to 1 Co (×4); C to 1 Co (×2)", 0.0], ["Co to 3 Co; N to 1 Co (×4)", 0.03], ["Co to 2 Co; N to 1 Co (×4); C to 1 Co (×2)", 0.09], ["Co to 3 Co; N to 1 Co (×3)", 0.14]], "structure_Å": "Co1 0.00 0.00 1.99; C2 -1.77 2.29 2.93; H3 -1.66 2.00 3.99; H4 -2.77 2.73 2.77; H5 -1.03 3.06 2.69; N6 -1.56 1.14 2.04; C7 -2.45 0.02 2.18; C8 -3.65 0.08 3.08; H9 -3.34 0.15 4.14; H10 -4.28 -0.81 2.94; H11 -4.27 0.96 2.84; N12 -1.62 -1.09 2.10; C13 -1.85 -2.27 2.94; H14 -2.89 -2.61 2.89; H15 -1.21 -3.09 2.59; H16 -1.59 -2.04 3.99; C17 1.79 2.27 2.94; H18 1.68 1.97 4.00; H19 2.80 2.70 2.78; H20 1.06 3.05 2.70; N21 1.57 1.13 2.04; C22 2.45 0.00 2.17; C23 3.65 0.05 3.07; H24 3.34 0.12 4.13; H25 4.27 -0.85 2.94; H26 4.28 0.91 2.83; N27 1.61 -1.11 2.09; C28 1.82 -2.29 2.93; H29 1.18 -3.11 2.57; H30 1.56 -2.06 3.98; H31 2.87 -2.64 2.89; Co(s) 1.27 1.33 0.11; Co(s) 0.00 -0.93 -0.12; Co(s) -1.27 1.33 0.11; Co(s) -2.47 -0.90 0.29; Co(s) 2.47 -0.90 0.29"}, "doubts": ["Some of these results are doubtful; see the notes after them."], "notes_on_the_results": {"doubts": ["It changes the cell's moment by -1.3 μB in rev-vdW-DF2, but by +1.2 in r²SCAN+rVV10, so their magnetic states may differ.", "Each method takes the free molecule at its own lowest spin, with 1 unpaired electron in rev-vdW-DF2, but 3 in r²SCAN+rVV10. On the surface they all began from rev-vdW-DF2's spin, so one that favours another may bind it too weakly, by up to several tenths of an eV."]}, "run_times": ["a search for a fragment's poses with the learned potential PET-MAD (131 atoms): 2,868 s on 16 vCPUs (AMD EPYC).", "relaxations with a learned potential, and not DFT (131 atoms): 50 s on one shared H100.", "rev-vdW-DF2 relaxation of a slab, 5 runs (100 to 131 atoms): 225 to 2,769 s each on 16 vCPUs (AMD EPYC, Intel Xeon).", "rev-vdW-DF2 single point on a slab, with a search for lower electronic states, 4 runs (100 to 131 atoms): 552 to 1,612 s each on 16 vCPUs (AMD EPYC, Intel Xeon).", "r²SCAN+rVV10 single point on a slab, with a search for lower electronic states, 2 runs (100 to 131 atoms): 836 to 848 s each on 16 vCPUs (AMD EPYC, Intel Xeon).", "optB88-vdW single point on a slab, with a search for lower electronic states, 2 runs (100 to 131 atoms): 289 to 925 s each on 16 vCPUs (AMD EPYC, Intel Xeon).", "RPBE single point on a slab, with a search for lower electronic states, 2 runs (100 to 131 atoms): 297 to 609 s each on 16 vCPUs (AMD EPYC).", "rev-vdW-DF2 force constants of an adsorbate by finite differences in the DFT code, 6 runs (131 atoms): 2,051 to 6,291 s each on 16 vCPUs (AMD EPYC, Intel Xeon)."]}